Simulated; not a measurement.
{"formula": "TaFeSb", "space_group": "F-43m", "property": "Seebeck coefficient against doping and temperature", "of": {"carriers": "electrons"}, "method": {"name": "Boltzmann equation at a constant relaxation time, on r²SCAN's bands with spin–orbit coupling", "program": "The DFT code and BoltzTraP2 26.3.1", "known_error": "In our only tests with gaps over 1 eV in r²SCAN, on three oxides and TiCoSb, whose gaps reach 2.2 eV, it fell short of all 14 measured coefficients, typically by a third."}, "notes": ["BoltzTraP2 interpolated the bands from 95 k-points that symmetry leaves distinct, and misses further points near the edges by about 1 meV.", "In an intermetallic compound of a transition metal, HSE06 can make the gap far too wide.", "Each mass is that of one parabolic band with as many electrons and the same conductivity or Seebeck coefficient. Those are of the electrons alone, and count the undoped crystal's own among them.", "While one sign of carrier conducts, the coefficient depends on how the relaxation time changes with energy, and not on its length. The second set of values has scattering in proportion to the density of states, which in doped crystals missed measurements by more, nearly always falling short, and sometimes had the wrong sign.", "Doping only moves the Fermi level in the static crystal's bands, which is crude at 10²¹ per cm³. Phonon drag and polarons are left out, and whether the crystal can be so doped or so heated isn't calculated."], "caution": "Some of these results are doubtful; see the notes after them.", "structure": {"cell": {"a": 5.914}, "sites": [["Ta", "4a", 0, 0, 0], ["Fe", "4c", 0.25, 0.25, 0.25], ["Sb", "4b", 0.5, 0.5, 0.5]], "relaxed_in": "r²SCAN", "starting_structure": "a calculated one from the Alexandria database"}, "values": {"net_doping_per_cm3": [1e+18, 1e+19, 1e+20, 1e+21], "seebeck_coefficient_microvolt_per_K": {"300 K": [-471, -276, -109, -21], "600 K": [-564, -367, -181, -67], "900 K": [-516, -436, -249, -123]}, "seebeck_coefficient_with_scattering_by_density_of_states_microvolt_per_K": {"300 K": [-415, -223, -67, 32], "600 K": [-503, -306, -122, 25], "900 K": [-533, -361, -170, -5]}, "conductivity_over_relaxation_time_1e18_per_ohm_m_s": {"300 K": [0.069, 0.68, 6.3, 33], "600 K": [0.06, 0.59, 5.5, 30], "900 K": [0.057, 0.46, 4.3, 27]}, "undoped_seebeck_coefficient_microvolt_per_K": {"600 K": -351, "900 K": -168}, "undoped_seebeck_coefficient_with_scattering_by_density_of_states_microvolt_per_K": {"600 K": -822, "900 K": -543}, "undoped_conductivity_over_relaxation_time_1e18_per_ohm_m_s": {"600 K": 0.00058, "900 K": 0.03}, "undoped_carriers_of_each_sign_per_cm3": {"600 K": 6800000000000000.0, "900 K": 4.3e+17}, "fermi_level_above_the_conduction_band_bottom_eV": {"300 K": [-0.08, -0.01, 0.08, 0.31], "600 K": [-0.21, -0.09, 0.05, 0.28], "900 K": [-0.37, -0.21, -0.01, 0.23]}, "conductivity_mass_in_electron_masses": {"300 K": [0.41, 0.41, 0.45, 0.85], "600 K": [0.47, 0.48, 0.51, 0.93], "900 K": [0.61, 0.62, 0.66, 1.1]}, "seebeck_mass_in_electron_masses": {"300 K": [0.84, 0.84, 0.86, 0.68], "600 K": [0.86, 0.87, 0.88, 1.1], "900 K": [1.0, 1.0, 1.0, 1.5]}, "highest_power_factor_over_relaxation_time_1e10_W_per_m_K2_s": {"300 K": 7.7, "600 K": 19, "900 K": 40}, "doping_at_that_power_factor_per_cm3": {"300 K": 6e+19, "600 K": 1e+20, "900 K": 1e+21}, "seebeck_coefficient_at_that_power_factor_microvolt_per_K": {"300 K": -137, "600 K": -154, "900 K": -123}, "gap_of_these_bands_eV": 1.04}, "ground_state": {"method": "r²SCAN", "program": "dft", "energy_above_hull_meV_per_atom": 0, "magnetic_order": "none"}, "notes_on_the_results": {"notes": ["The undoped crystal's own electrons and holes change the coefficient by 10 μV/K or more up to 10¹⁸ per cm³ at 900 K, and the second set's often at heavier doping and lower temperature too. Those values hang on the gap, and on giving electrons and holes the same relaxation time. HSE06 gives these bands a gap of 1.57 eV.", "The bands have a gap of 1.04 eV, against a gap of 1.08 eV without spin–orbit coupling.", "Within 0.3 eV of their bottom, the conduction bands have minima at X (3 valleys). Valleys with a barrier of under 15 meV between them count as one.", "The undoped values hang on the gap, and the coefficient above all on the assumption that electrons and holes have the same relaxation time. At 600 K they hold only for a perfect crystal, since a real one's defects can outnumber so few carriers. At 600 K the coefficient can be tens of μV/K off, since the sums count no state over 18 kT from the Fermi level. At 300 K the gap is too wide for the sums to give them.", "The highest power factor is sought among the dopings of 10¹⁷ to 10²¹ per cm³ that give the coefficient the carriers' own sign, and leave the Fermi level within 0.5 eV of the gap. At 900 K it is still rising at one of those limits.", "The remaining notes are on the crystal's structure and ground state.", "Without spin–orbit coupling, a narrow gap in r²SCAN of a compound of Sb, Te, Hg or Tl can be too wide as well as too narrow."]}, "run_times": {"this_property": ["r²SCAN+SOC single point with band energies, 3 runs (3 atoms, 6×6×6 k-mesh): from 12 s (bands at 35 k-points) to 22 s (bands at 78 k-points) on 4 vCPUs (Intel Xeon), summing to 46 s.", "BoltzTraP2, band interpolation and Boltzmann transport (3 atoms, 12 bands, 95 irreducible k-points): 14 s on 4 vCPUs (AMD EPYC).", "BoltzTraP2, band interpolation and search for valleys (3 atoms, 12 bands, 95 irreducible k-points): 5 s on 4 vCPUs (AMD EPYC).", "Together these used 4.3 vCPU-minutes."]}}